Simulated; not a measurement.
{"formula": "Sr2CuRuO6", "space_group": "I4/m", "property": "surface energy and work function", "of": {"face": "(1 0 1)", "termination": "half a plane of Cu, with O at 0.83 Å beneath it as cut"}, "method": {"name": "r²SCAN on a slab", "program": "dft"}, "notes": ["The cut leaves half of one plane on each side, and a face that ends in a whole plane can have very different values.", "The cut breaks 14.9 Sr–O (2.61 to 2.63 Å) and 11.2 Cu–O (1.87 to 2.45 Å) bonds per nm², for the two new faces together.", "The slab is bare and stoichiometric. A learned potential (PET-OMat) chose its cut and starting positions, from which r²SCAN relaxed it, with its middle held.", "The remaining notes are on the crystal's structure and ground state.", "r²SCAN binds monovalent Cu in oxides too weakly against divalent Cu and the metal, by about 0.1 eV for each Cu atom in our test against measurement. So it makes Cu₂O unstable against CuO and Cu, though the real one is stable.", "Without a U, r²SCAN can turn an insulating oxide or halide with moments into a metal.", "r²SCAN can give a metal moments that are too large, or that the real one lacks, and can choose the wrong order."], "caution": "Some of these results are doubtful; see the notes after them.", "structure": {"cell": {"a": 5.236, "c": 8.798}, "sites": [["Sr", "4d", 0, 0.5, 0.25], ["Cu", "2a", 0, 0, 0], ["Ru", "2b", 0, 0, 0.5], ["O", "4e", 0, 0, 0.2787], ["O", "8h", 0.1843, 0.3063, 0]], "relaxed_in": "r²SCAN", "starting_structure": "a calculated one from the Alexandria database", "slab": {"atoms": 60, "thickness_A": 13.5, "surface_cell": {"a": 5.75, "b": 9.37, "gamma": 96.0}}}, "values": {"surface_energy_J_per_m2": null, "work_function_eV": null}, "ground_state": {"method": "r²SCAN", "program": "dft", "energy_above_hull_meV_per_atom": 38, "magnetic_order": "antiferromagnetic"}, "notes_on_the_results": {"notes": ["More than 3.5 Å below the face, neighbouring atoms move 0.5 Å against each other as the slab relaxes, so it may no longer be a piece of this crystal. So its figures are unreliable, and none is given as a value.", "The remaining notes are on the crystal's structure and ground state.", "The ground state leaves out spin–orbit coupling, which is strong on Ru, and can change or remove the moments, and with them the order and any gap."], "on_the_method": {"known_error": "None applies, since it gives no value."}}, "run_times": {"this_property": ["The learned potential PET-OMat, first guess at the structure, which DFT may not use (20 atoms): 11 s on 4 vCPUs (Intel Xeon).", "The learned potential PET-OMat, screening and relaxations of candidate slabs, 5 runs: from 1.9 min (at most 96 atoms, 1 face) to 7.6 min (at most 153 atoms, 6 faces) on 16 vCPUs (AMD EPYC), summing to 19 min.", "r²SCAN relaxation in a fixed cell, 4 runs (spin-polarised, cell with vacuum): from 5.3 min (60 atoms, 28 k-points, 12 steps) to 13 min (60 atoms, 28 k-points, 11 steps) on 16 vCPUs, summing to 36 min.", "r²SCAN single point, 7 runs (spin-polarised): from 63 s (20 atoms, 960 k-points) to 13 min (80 atoms, 50 k-points, cell with vacuum) on 16 vCPUs, summing to 40 min.", "Together these used 26 vCPU-hours.", "These runs were for 4 cuts of its faces together."]}}